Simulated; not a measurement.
{"title": "On fluorinated monoclinic HfO₂(-111), with 18.3 F per nm², one Hf atom takes 1 en", "sort": "ligand addition", "process": "A model of a step in thermal atomic layer etching. Materials and reagents are varied systematically, so this pair needn't be a known or workable etch.", "surface": "fluorinated monoclinic HfO₂(-111), with 18.3 F per nm². The reacting atom is one of the top Hf atoms, chosen for its bonds to F. As prepared it has 5 F and 3 O as neighbours, of which 1 F is terminal. But the starting surface here is a rebuilt form that a search found, 1.19 eV below the prepared one in r²SCAN+rVV10, in which the Hf atom has already come out onto the surface, 6.3 Å from its site, and has 6 F as neighbours. An O and an F have also traded sites 8 Å from that atom, which gives 0.2 eV of that gain.", "notation": "Each energy is that of its equation's right side less the left, so it's negative where energy is released. What isn't in square brackets is a gas. en is ethylenediamine.", "series": [{"series": "On fluorides and fluorinated surfaces, a metal atom takes 1 en", "what_changes": "the surface", "here": "fluorinated monoclinic HfO₂(-111), with 18.3 F per nm²"}, {"series": "On fluorinated monoclinic HfO₂(-111), with 18.3 F per nm², one Hf atom takes 1 of a neutral base", "what_changes": "the ligand", "here": "en"}], "method": {"slab": "The slab was cut from the bulk crystal, with 3 trilayers, of which the lowest is held. Some of the top layer's O were each exchanged for two F, at places that were sought with the learned potential PET-MAD and ranked in r²SCAN+rVV10. That layer is an oxyfluoride, with about a quarter of the F below the surface. Its back has the same ending, which is held too. For this record DFT relaxed all but the 48 held atoms of the slab's 132 (Hf₃₆O₄₈F₄₈), in a periodic cell of 11.87 by 12.09 Å at 114° (1.31 nm²) that is 30 Å high.", "dft": "Plane-wave PAW DFT in our DFT code, with a cutoff of 570 eV (around which the plane waves fade out), the Γ point alone, Gaussian smearing of 0.02 eV and a dipole correction. Each gas is one molecule in a box, at the same cutoff. Structures were converged on r²SCAN+rVV10's own forces, to 0.03 eV/Å unless a doubt says otherwise, by our optimiser, in which a learned potential only chooses the next point. Each energy is then a single point with a search for lower electronic states, magnetic ones included. The values in HSE06-D3(BJ), rev-vdW-DF2, RPBE and ωB97M-V are such single points on r²SCAN+rVV10's structures, and not those methods' own minima or saddles. RPBE has no dispersion term, so can put a state that dispersion binds, as it does a large adsorbed molecule, far too high.", "search": "Each changed surface was searched with the potential PET-MAD-S 1.6, learned from r²SCAN without spin, with D3(BJ) added, in 528 to 816 relaxations from random starts, short hot dynamics, ligands placed anew and hops of anions. Only forms in which every ligand is whole and bonded to the reacting atom, and no other metal atom has moved by over 1.6 Å, were counted. Those counts include a deeper search, from new starts and with more moves of anions, for the starting surface, the surface with 1 en on its Hf atom and the surface without its Hf atom and 4 F. The prepared surface stays the start unless DFT puts another form over 0.1 eV lower. A further search began from a form of the state before that DFT had relaxed. More starts were then made from these states' forms and their relatives' (with other ligands, or more or fewer, on this slab or a like one), and most were first relaxed and ranked with a second learned potential. Such a start led DFT to the given form of [the starting surface] and [the surface without its Hf atom and 4 F]. This record's counts and times leave out that ranking, and the starts that weren't kept. Molecules' shapes and spins were searched with the learned potential OrbMol-v2. DFT relaxed the lowest one or few of each, and its own lowest is given. A lower form may exist."}, "known_errors": ["This sort of step hasn't been checked against measurements on surfaces.", "A search with twice the effort and another seed led DFT to a form of one of the changed surfaces over 0.1 eV lower in 11 of 46 repeated cases (by up to 1.33 eV). Those repeats were made without any deeper search. On halides, slabs with 1.5 to 2.1 times the atoms changed 12 cases' energies by 0.076 eV on average (2.1% of their mean size), and by at most 0.22. VASP, on the same structures and where it found the same total moments, changed 26 cases' energies by 0.035 eV on average (1.3% of their mean size), and by at most 0.18. A finer k-mesh changed 24 cases' energies by 0.007 eV on average (0.2% of their mean size), and by at most 0.08.", "With two or more ligands on the atom, one search alone can miss a far lower form. ", "Molecules and crystals passed our check of the changes between like cases, against measured or tabulated enthalpies, which include the vibrations that these energies lack. r²SCAN+rVV10's mean errors, with their shares of the enthalpies' mean size, were 0.17 eV (5%) for 19 sublimations of halides, 0.10 eV (9%) for 13 gaseous dimers and adducts, 0.31 eV (33%) for 9 gas reactions that each exchange two to four F for Cl (half of it from InF₃ alone) and 0.33 eV (35%) for 4 reactions that form gaseous acetylacetonates. In the first two groups its values mostly lie above the enthalpies. On r²SCAN+rVV10's structures the four shares were 4, 8, 50 and 52% in HSE06-D3(BJ); 11, 10, 39 and 46% in rev-vdW-DF2; 43, 42, 41 and 53% in RPBE; 4, 5, 35 and 24% in ωB97M-V.", "Energies are electronic ones, extrapolated to no smearing, with no zero-point, thermal or entropy terms and no spin–orbit coupling. They hold for this slab and coverage, and the slab's size wasn't varied for this case.", "These are differences between minima. No barrier was calculated, nor any decomposition of the ligands, and each gas is the one written molecule, though some would condense or form larger ones."], "doubts": ["Some of these results are doubtful; see the notes after them."], "values": [{"quantity": "energy to take up the last ligand", "definition": "[the starting surface] + en → [the surface with 1 en on its Hf atom]", "eV": {"r²SCAN+rVV10": -2.91, "HSE06-D3(BJ)": -2.77, "rev-vdW-DF2": -2.42, "RPBE": -0.75, "ωB97M-V": -2.88}, "agreement": "The 4 methods with dispersion agree on the sign, and span 0.49 eV, or 17% of r²SCAN+rVV10's value. RPBE, without dispersion, has the same sign as r²SCAN+rVV10."}, {"quantity": "energy for the atom to leave with its ligands", "definition": "[the surface with 1 en on its Hf atom] → [the surface without its Hf atom and 4 F] + HfF₄(en)", "eV": {"r²SCAN+rVV10": 3.66, "HSE06-D3(BJ)": 3.49, "rev-vdW-DF2": 2.82, "RPBE": 0.58, "ωB97M-V": 3.71}, "agreement": "The 4 methods with dispersion agree on the sign, and span 0.89 eV, or 24% of r²SCAN+rVV10's value. RPBE, without dispersion, has the same sign as r²SCAN+rVV10."}, {"quantity": "energy for the atom to leave as its plain halide", "definition": "[the starting surface] → [the surface without its Hf atom and 4 F] + HfF₄", "eV": {"r²SCAN+rVV10": 2.78, "HSE06-D3(BJ)": 2.59, "rev-vdW-DF2": 2.19, "RPBE": 1.03, "ωB97M-V": 2.87}, "agreement": "The 4 methods with dispersion agree on the sign, and span 0.68 eV, or 24% of r²SCAN+rVV10's value. RPBE, without dispersion, has the same sign as r²SCAN+rVV10."}, {"quantity": "energy of the whole removal from this site", "definition": "[the starting surface] + en → [the surface without its Hf atom and 4 F] + HfF₄(en)", "eV": {"r²SCAN+rVV10": 0.75, "HSE06-D3(BJ)": 0.71, "rev-vdW-DF2": 0.4, "RPBE": -0.17, "ωB97M-V": 0.83}, "agreement": "The 4 methods with dispersion agree on the sign, and span 0.43 eV, or 57% of r²SCAN+rVV10's value. RPBE, without dispersion, has the opposite sign to r²SCAN+rVV10."}], "notes": ["With 1 en, 1 of the surface's own O has changed site. That state's energy includes this, on which the methods can differ much."], "states": {"about": "All of these are r²SCAN+rVV10's, unless a key names another method. An atom's number is its place in the cell, and a bonded neighbour is any atom within about 1.3 times the sum of the covalent radii. A slab's gap and edges are those of the whole thin slab at its k-points, surface states and underside included, so they aren't the material's own. Where a molecule has no bound empty level, its LUMO is a state of its box. The dipole is the whole cell's, and is positive where its positive end is on top. Numbers differ from state to state. Positions are those of the reacting atom, its ligands and their bonded neighbours, or of the atoms around a vacancy, with the vacuum along +z.", "each": [{"state": "the starting surface", "formula": "Hf₃₆O₄₈F₄₈", "other_starts_relaxed_by_dft_lie_higher_by_eV": [0.22, 0.35, 0.62, 0.67, 0.68, 0.76, 0.77, 0.9, 1.19], "bonded_neighbours_Å": {"Hf112": "F127 1.88, F131 1.89, F95 1.89, F125 2.19, F130 2.20, F128 2.22"}, "bonds_that_tie_it_to_the_surface_Å": {"Hf112": [2.19, 2.2, 2.22]}, "bader_charges_e": {"Hf112": 2.85}, "gap_eV": {"r²SCAN+rVV10": 5.09, "HSE06-D3(BJ)": 6.27}, "band_edges_from_the_vacuum_eV": {"r²SCAN+rVV10": {"highest_filled": -9.91, "lowest_empty": -4.83}, "HSE06-D3(BJ)": {"highest_filled": -10.78, "lowest_empty": -4.51}}, "dipole_e_Å": -0.24, "positions_Å": "F95 0.26 -3.77 18.75; Hf112 -0.50 -2.18 18.07; F125 -1.22 -0.74 16.59; F127 -1.98 -1.86 19.19; F128 0.85 -2.43 16.33; F130 -1.84 -3.41 16.84; F131 0.70 -0.86 18.68"}, {"state": "the surface with 1 en on its Hf atom", "formula": "Hf₃₆C₂H₈N₂O₄₈F₄₈", "other_starts_relaxed_by_dft_lie_higher_by_eV": [0.44, 0.45, 1.28, 1.38, 1.77, 1.82, 1.86, 1.88], "bonded_neighbours_Å": {"Hf112": "F101 1.90, F122 1.91, F121 2.13, F130 2.15, F117 2.19, N136 2.33, N133 2.38"}, "bonds_that_tie_it_to_the_surface_Å": {"Hf112": [2.13, 2.15, 2.19]}, "ligands'_bonds_to_metal_atoms_Å": ["en: N133–Hf112 2.38, N136–Hf112 2.33"], "rise_from_its_starting_place_Å": -0.11, "bader_charges_e": {"Hf112": 2.81, "N133": -1.14, "N136": -1.13, "sum over the ligands": 0.28}, "gap_eV": {"r²SCAN+rVV10": 5.03, "HSE06-D3(BJ)": 6.22}, "band_edges_from_the_vacuum_eV": {"r²SCAN+rVV10": {"highest_filled": -8.19, "lowest_empty": -3.16}, "HSE06-D3(BJ)": {"highest_filled": -9.07, "lowest_empty": -2.85}}, "dipole_e_Å": 1.0, "positions_Å": "F101 0.12 -3.44 19.00; Hf112 -0.17 -1.87 17.96; F117 -1.05 -0.59 16.41; F121 0.94 -2.50 16.25; F122 -1.55 -1.27 19.14; F130 -1.56 -3.10 16.88; N133 0.44 0.39 18.39; C134 1.79 0.65 18.93; C135 2.29 -0.63 19.57; N136 2.08 -1.70 18.58; H137 -0.28 0.68 19.05; H138 0.30 0.96 17.55; H139 2.44 0.92 18.10; H140 1.79 1.48 19.64; H141 1.72 -0.88 20.47; H142 3.35 -0.54 19.84; H143 2.68 -1.51 17.78; H144 2.36 -2.61 18.95"}, {"state": "en", "formula": "C₂H₈N₂", "other_starts_relaxed_by_dft_lie_higher_by_eV": [0.15], "bader_charges_e": {"N4": -1.04}}, {"state": "the surface without its Hf atom and 4 F", "formula": "Hf₃₅O₄₈F₄₄", "other_starts_relaxed_by_dft_lie_higher_by_eV": [0.29, 0.32, 0.35, 0.35, 0.69, 0.93, 1.0, 1.0, 1.02, 1.18], "bonded_neighbours_Å": {"F124": "Hf105 1.89", "F126": "Hf111 1.89", "F121": "Hf103 1.89", "Hf105": "F124 1.89, F100 2.22, O93 2.11, O110 2.14, O88 2.18, O86 2.21, O80 2.23", "F123": "Hf106 1.90", "Hf112": "F127 1.87, F116 2.10, F99 2.22, F113 2.43, O85 2.05, O110 2.12, O88 2.14", "Hf106": "F123 1.90, F119 2.18, O89 2.10, O108 2.12, O85 2.14, O91 2.23, O79 2.27"}, "gap_eV": {"r²SCAN+rVV10": 5.04, "HSE06-D3(BJ)": 6.23}, "dipole_e_Å": -0.01, "positions_Å": "Hf105 -3.50 9.35 14.50; Hf106 2.61 13.06 14.53; Hf112 -0.61 10.79 15.18; F121 -6.46 10.78 16.63; F123 2.82 12.85 16.41; F124 -3.72 9.42 16.38; F126 -7.11 7.24 16.94"}, {"state": "HfF₄(en)", "formula": "HfC₂H₈N₂F₄", "bonded_neighbours_Å": {"Hf1": "F5 1.92, F4 1.92, F3 1.96, F2 1.96, N9 2.39, N6 2.39"}, "bader_charges_e": {"Hf1": 2.79, "F2": -0.76, "F3": -0.76, "F4": -0.73, "F5": -0.73, "N6": -1.1, "N9": -1.1}, "homo_lumo_gap_eV": {"r²SCAN+rVV10": 7.3, "HSE06-D3(BJ)": 7.85}, "positions_Å": "Hf1 8.58 7.13 8.36; F2 9.87 8.35 9.19; F3 6.93 6.88 7.34; F4 8.15 6.06 9.89; F5 9.79 6.17 7.22; N6 7.17 8.85 9.23; C7 6.86 9.85 8.19; C8 8.12 10.18 7.42; N9 8.65 8.95 6.80; H10 6.32 8.45 9.60; H11 7.67 9.28 10.00; H12 6.42 10.76 8.60; H13 6.12 9.40 7.52; H14 8.88 10.55 8.10; H15 7.91 10.96 6.68; H16 8.09 8.67 6.01; H17 9.60 9.09 6.48"}, {"state": "HfF₄", "formula": "HfF₄", "bonded_neighbours_Å": {"Hf1": "F5 1.89, F2 1.89, F4 1.89, F3 1.89"}, "bader_charges_e": {"Hf1": 2.78, "F5": -0.69}}]}, "notes_on_the_results": {"doubts": ["In the surface with 1 en on its Hf atom, 5 atoms that lay over 6 Å from the site have moved by over 0.9 Å, so its energy includes a wider rearrangement, and may depend on the cell."]}, "run_times": ["r²SCAN+rVV10 relaxation in our DFT code, with the learned potential PET-MAD choosing the steps, 35 runs (127 to 144 atoms): 49 to 782 s each on 16 vCPUs (AMD EPYC, AMD EPYC 9755, Intel Xeon).", "r²SCAN+rVV10 single point in our DFT code, with a search for lower electronic states, 35 runs (127 to 144 atoms): 107 to 400 s each on 16 vCPUs (AMD EPYC, AMD EPYC 9755, Intel Xeon, Intel Xeon 6975P-C).", "search for low forms with the learned potential PET-MAD and D3(BJ), 9 runs (127 to 144 atoms): 1,105 to 7,821 s each on 16 vCPUs (AMD EPYC, Intel Xeon).", "search for low forms with the learned potential PET-MAD and D3(BJ), 2 runs (132 atoms): 2,645 to 3,143 s each on 32 vCPUs (AMD EPYC).", "rev-vdW-DF2 single point in our DFT code, with a search for lower electronic states, 4 runs (127 to 144 atoms): 71 to 145 s each on 16 vCPUs (AMD EPYC, AMD EPYC 9755, Intel Xeon 6975P-C).", "RPBE single point in our DFT code, with a search for lower electronic states, 4 runs (127 to 144 atoms): 51 to 153 s each on 16 vCPUs (AMD EPYC, AMD EPYC 9755, Intel Xeon 6975P-C).", "HSE06-D3(BJ) single point in our DFT code, with a search for lower electronic states, 3 runs (127 to 132 atoms): 23 to 25 s each on one H100.", "ωB97M-V single point in our DFT code, with a search for lower electronic states, 3 runs (127 to 132 atoms): 56 to 64 s each on one H100.", "HSE06-D3(BJ) single point in our DFT code, with a search for lower electronic states (144 atoms): 1,088 s on 16 vCPUs (Intel Xeon).", "ωB97M-V single point in our DFT code, with a search for lower electronic states (144 atoms): 4,934 s on 16 vCPUs (AMD EPYC 9755).", "search for a molecule's low forms with the learned potential OrbMol-v2, 3 runs (5 to 17 atoms): 16 to 41 s each on 8 vCPUs (AMD EPYC, Intel Xeon).", "r²SCAN+rVV10 relaxation of a molecule in our DFT code, with the learned potential OrbMol-v2 choosing the steps, 4 runs (5 to 17 atoms): 18 to 57 s each on 16 vCPUs (AMD EPYC, Intel Xeon).", "r²SCAN+rVV10 single point of a molecule in our DFT code, with a search for lower electronic states, 4 runs (5 to 17 atoms): 40 to 93 s each on 8 vCPUs (AMD EPYC, AMD EPYC 9755).", "rev-vdW-DF2 single point of a molecule in our DFT code, with a search for lower electronic states, 3 runs (5 to 17 atoms): 22 to 222 s each on 8 vCPUs (AMD EPYC, Intel Xeon).", "RPBE single point of a molecule in our DFT code, with a search for lower electronic states, 3 runs (5 to 17 atoms): 11 to 38 s each on 8 vCPUs (AMD EPYC).", "HSE06-D3(BJ) single point of a molecule in our DFT code, with a search for lower electronic states (12 atoms): 32 s on 8 vCPUs (AMD EPYC).", "ωB97M-V single point of a molecule in our DFT code, with a search for lower electronic states (12 atoms): 86 s on 8 vCPUs (AMD EPYC).", "HSE06-D3(BJ) single point of a molecule in our DFT code, with a search for lower electronic states (17 atoms): 95 s on 16 vCPUs (Intel Xeon).", "ωB97M-V single point of a molecule in our DFT code, with a search for lower electronic states (17 atoms): 272 s on 16 vCPUs (Intel Xeon).", "HSE06-D3(BJ) single point of a molecule in our DFT code, with a search for lower electronic states (5 atoms): 11 s on one H200.", "ωB97M-V single point of a molecule in our DFT code, with a search for lower electronic states (5 atoms): 17 s on one H100."]}